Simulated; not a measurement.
{"formula": "LiTa3O8", "space_group": "Pmma", "property": "band gap", "method": {"name": "HSE06, without phonons or spin–orbit coupling, but for the values that name the coupling", "program": "dft", "known_error": "In our tests on 25 oxides of early transition metals to which it gave 2 to 4 eV, HSE06 missed the measured gap, mostly an edge of absorption, by 0.4 eV on average, and was usually too wide."}, "notes": ["The change that spin–orbit coupling makes to the gap is from HSE06 made self-consistent with it.", "Coordinates of k are in the reciprocal axes of the conventional cell."], "values": {"band_gap_eV": 3.9, "gap_type": "indirect", "valence_top_at": "zone-boundary point k = (0, 0.5, 0.5)", "conduction_bottom_at": "Γ", "least_direct_gap_eV": 4.46, "least_direct_gap_at": "Γ", "band_gap_with_spin_orbit_eV": 3.86, "least_direct_gap_with_spin_orbit_eV": 4.42}, "structure": {"cell": {"a": 16.938, "b": 3.885, "c": 8.964}, "sites": [["Li", "4i", 0.1359, 0, 0.1539], ["Ta", "2f", 0.25, 0.5, 0.0427], ["Ta", "2f", 0.25, 0.5, 0.6792], ["Ta", "4j", 0.0588, 0.5, 0.813], ["Ta", "4j", 0.1308, 0.5, 0.3971], ["O", "2b", 0, 0.5, 0], ["O", "2e", 0.25, 0, 0.0612], ["O", "2e", 0.25, 0, 0.6817], ["O", "2f", 0.25, 0.5, 0.4486], ["O", "4i", 0.0649, 0, 0.8271], ["O", "4i", 0.1343, 0, 0.373], ["O", "4j", 0.0227, 0.5, 0.3328], ["O", "4j", 0.1304, 0.5, 0.6128], ["O", "4j", 0.1605, 0.5, 0.1758], ["O", "4j", 0.1768, 0.5, 0.8676]], "relaxed_in": "r²SCAN", "starting_structure": "a calculated one from the Alexandria database"}, "ground_state": {"method": "r²SCAN", "program": "dft", "energy_above_hull_meV_per_atom": 33, "band_gap_eV": 2.93, "band_gap_with_spin_orbit_eV": 2.88, "magnetic_order": "none"}, "notes_on_the_results": {"notes": ["The remaining notes are on the crystal's structure and ground state.", "The crystal lies 33 meV per atom above another structure of this formula, one from the Materials Project in space group C2/c."]}, "run_times": {"this_property": ["HSE06 single point with band energies (48 atoms, 24 k-points, bands at 4 k-points): 62 s on 32 vCPUs (AMD EPYC).", "HSE06 single point with band energies (48 atoms, 10 k-points, bands at 1 k-point): 29 s on 16 vCPUs (AMD EPYC).", "HSE06+SOC single point with band energies (48 atoms, 10 k-points, bands at 1 k-point): 2.0 min on 32 vCPUs (AMD EPYC).", "Together these used 1.7 vCPU-hours."]}}